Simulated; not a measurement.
{"material": "amorphous Ga₂O₃", "defect": "Au in place of Ga", "method": "These results are calculated by density functional theory, in the hybrid HSE06 unless a key names another functional. The film is modelled by 6 periodic cells, with no surface, which were chosen from 8 for a low energy and a wide gap. First the learned potential PET-MAD-S 1.6 quenched them from the melt at about 50 K/ps, with springs to keep hot anions from pairing. r²SCAN then aged each by keeping whichever of over 100 local disturbances lowered it, and r²SCAN+rVV10 relaxed it to zero stress. Plain r²SCAN then relaxed its atoms once more. Each site is a random Ga atom of a cell. The film only relaxes about the defect, and isn't melted or annealed with it, so an impurity that was there during growth may be bonded otherwise. Our plane-wave PAW DFT code relaxed each charge at fixed volume and spin, first in r²SCAN (500 eV) from distorted starts and from the neighbouring charges' structures, and then in HSE06 (450 eV) from the best of those, at the k-point (¼, ¼, ¼), with Γ too for the band edges. Spin–orbit coupling and zero-point motion are left out. Charged cells have Kumagai and Oba's correction, and vertical levels that of Gake et al., both in our own code, with the film's dielectric constants from perturbation theory in r²SCAN, at Γ in one to three of its cells.", "known_error": "In our tests, mostly on vacancies, H and main-group guests in oxides and nitrides, a site's thermodynamic level in HSE06 moved by 0.05 eV in VASP at the same structures (root mean square), by 0.2 in a cell four times as large, and by 0.2 with 60% more starts, which moved a mean of six sites by 0.1. Most hardly moved, and a few by 1 eV or more. Those starts moved HSE06's vertical levels by 0.4 eV, and formation energies in both HSE06 and r²SCAN by 0.2, apart from two sites in Si₃N₄. Where we compared them, HSE06's gaps of such cells lay from about 1.5 eV under measured ones (SiO₂ and AlN) to about 1 over (Nb₂O₅), so whether a level near an edge is in a real film's gap isn't settled.", "check_against_measurements": "In HSE06, eleven vertical levels in amorphous oxides were 0.9 eV from measured absorption, photoemission and detrapping energies (root mean square), which misses our bar of 0.6, though an absorption also has the attraction that these leave out. The error in a change was 1.2 eV, against 2.1 for predicting none. HSE06's thermodynamic levels in two silicate glasses failed against redox potentials in melts: under 80% of pairs were in order, and changes were worse than predicting none. A melt compensates each charge and these cells don't, and the errors follow the defect's charge, by about 1 eV for each unit.", "definitions": "A level is the Fermi level at which two relaxed charges are equal in energy, whatever barrier lies between them. A vertical level keeps the atoms of its first charge, and has no attraction between electron and hole. Each method's edges are its own highest filled and lowest empty levels of the same cell with nothing added. They can be tail states, and they and the film's own traps can lie on the miscoordinated atoms that a fast quench leaves. U is the level at which a charge gains an electron less that at which it loses one. It is given only at sites where every carrier is on or beside the defect, and the spin on the Au changes in both steps with no bond between anions made or broken, so its mean needn't be the difference of the mean levels. A carrier counts as spread if under about half of it lies in a sphere of 15 atoms' volume. So small a cell can't hold a shallow, hydrogen-like state. A state with no unpaired electron is spin-restricted. Each method has its own state of each charge, which is the lowest that it found, except that one with a spread carrier has to be 0.7 eV lower to count, and one with a carrier trapped elsewhere 0.5 eV. Charges that weren't tried can be lower, as the film itself can trap further carriers. A bond is any contact within 0.45 Å of the covalent radii's sum that no third atom bridges at over 80°. Formation energies have the Fermi level at the method's own valence edge, and exchange atoms with fcc Au and α-Ga. They leave out what the glass itself gained, where undoing the defect shows a gain. If the Au held all the change, its formal valence would be the charge plus 3. An atom's spin or share is that in its Voronoi cell.", "charges_tried": ["+1", "0", "−1", "−2"], "site": "6 of 6", "place_angstrom": [9.33, 2.96, 5.45], "bonds_of_the_Ga_that_was_there_in_r2scan": "O at 1.80, O at 1.87, O at 1.90, O at 1.96, O at 2.33 Å", "the_host_cells_atoms_by_number_of_bonds_in_r2scan": {"Ga": {"4": 22, "5": 18, "6": 2}, "O": {"2": 3, "3": 56, "4": 4}}, "structure_before_relaxing_made_from_the_r2scan_host": {"lattice_angstrom": [[10.767, -0.296, 0.068], [-0.297, 10.896, -0.041], [0.068, -0.041, 10.843]], "positions_angstrom": {"Ga1": [1.14, 9.29, 4.59], "Ga2": [8.13, 7.17, 9.25], "Ga3": [4.79, 4.86, 0.23], "Ga4": [2.76, 0.01, 2.78], "Ga5": [1.93, 0.48, 8.75], "Ga6": [10.46, 2.01, 8.88], "Ga7": [9.62, 10.47, 2.36], "Ga8": [2.63, 6.65, 9.75], "Ga9": [4.43, 1.13, 6.6], "Ga10": [5.37, 4.27, 3.19], "Ga11": [-0.05, 8.77, 7.74], "Ga12": [5.37, 4.88, 6.39], "Ga13": [1.69, 6.55, 6.71], "Ga14": [8.33, 4.07, 7.97], "Ga15": [5.57, 1.28, 2.25], "Ga16": [6.08, 7.31, 3.98], "Ga17": [6.95, 11.04, 4.67], "Ga18": [4.02, 10.32, 0.0], "Ga19": [9.45, 6.31, 5.85], "Ga20": [8.25, 4.19, 0.0], "Ga21": [6.28, 8.05, 6.69], "Ga22": [5.65, 3.15, 8.64], "Ga23": [2.65, 7.14, 3.75], "Ga24": [8.39, 2.48, 2.87], "Ga25": [3.41, 2.12, 11.18], "Ga26": [10.01, 5.32, 2.82], "Ga27": [4.48, 9.49, 4.92], "Ga28": [5.53, 7.92, 10.11], "Ga29": [7.33, 6.42, 1.52], "Ga30": [8.85, 9.33, 5.57], "Ga31": [0.51, 1.8, 3.92], "Ga32": [7.67, 0.89, 7.79], "Ga33": [1.18, 8.7, 1.13], "Ga34": [2.63, 3.78, 7.97], "Ga35": [0.85, 4.3, 10.81], "Ga36": [6.8, 9.46, 1.71], "Ga37": [7.45, 1.35, 10.71], "Ga38": [3.2, 9.1, 7.88], "Ga39": [9.34, 10.01, 10.29], "Ga40": [2.76, 3.79, 5.13], "Ga41": [2.18, 4.18, 2.38], "O42": [0.66, 10.89, 3.37], "O43": [6.39, 8.95, 4.95], "O44": [4.17, 9.08, 9.45], "O45": [4.62, 4.16, 4.86], "O46": [1.85, 3.05, 0.83], "O47": [8.11, 0.2, 9.44], "O48": [8.92, 5.49, 1.32], "O49": [6.5, -0.11, 2.95], "O50": [2.04, 2.83, 3.69], "O51": [9.03, 2.27, 7.66], "O52": [2.38, 5.37, 3.85], "O53": [0.07, 2.28, 5.57], "O54": [6.5, 7.65, 8.47], "O55": [3.31, 2.58, 6.48], "O56": [-0.04, 7.01, 7.15], "O57": [5.67, 0.92, 0.41], "O58": [4.03, 4.42, 1.88], "O59": [1.33, 8.23, 2.96], "O60": [5.92, 6.48, 5.75], "O61": [3.74, 1.43, 2.11], "O62": [6.7, 3.9, 7.17], "O63": [8.67, 10.06, 3.92], "O64": [8.17, 10.5, 0.97], "O65": [7.73, 10.59, 6.42], "O66": [5.39, 0.42, 5.21], "O67": [0.04, 0.58, 9.38], "O68": [8.01, 1.86, 4.66], "O69": [8.22, 2.55, 1.02], "O70": [10.43, 9.47, 0.98], "O71": [10.1, 3.4, 10.07], "O72": [6.35, 2.79, 2.83], "O73": [1.39, 9.46, 8.58], "O74": [2.65, 9.86, 1.26], "O75": [4.5, 3.23, 10.19], "O76": [6.45, 5.7, 3.11], "O77": [9.35, 8.56, 9.07], "O78": [8.32, 7.74, 6.36], "O79": [4.35, 6.46, 10.46], "O80": [1.32, 7.36, -0.02], "O81": [1.92, 4.76, 6.51], "O82": [9.19, 4.58, 6.39], "O83": [7.26, 7.95, 2.61], "O84": [0.71, 5.12, 1.68], "O85": [3.22, 0.03, 7.41], "O86": [4.56, 8.86, 6.66], "O87": [2.82, 10.2, 4.4], "O88": [4.4, 4.49, 7.96], "O89": [2.01, 4.9, 9.48], "O90": [1.53, 2.37, 8.52], "O91": [10.02, 1.42, 2.63], "O92": [5.3, 9.14, 0.75], "O93": [4.32, 7.93, 3.7], "O94": [5.84, 1.42, 7.87], "O95": [7.25, 7.6, 0.01], "O96": [9.37, 3.82, 3.69], "O97": [3.19, 0.66, 10.14], "O98": [7.31, 2.98, 9.57], "O99": [10.65, 9.31, 6.05], "O100": [2.78, 7.21, 8.01], "O101": [6.56, 5.01, 0.49], "O102": [8.53, 5.39, 9.23], "O103": [2.04, 7.79, 5.41], "O104": [9.96, 6.56, 4.15], "Au105": [9.33, 2.96, 5.45]}}, "gap_in_hse06_ev": 3.7, "gap_in_r2scan_ev": 2.48, "levels": [{"charges": "+1/0", "above_valence_edge_in_hse06_ev": 0.91, "below_conduction_edge_in_hse06_ev": 2.79, "above_valence_edge_in_r2scan_ev": 0.2, "notes_on_hse06": ["Here the spin changes on the atoms beside the Au, and hardly on the Au itself."]}, {"charges": "0/−1", "above_valence_edge_in_hse06_ev": 2.6, "below_conduction_edge_in_hse06_ev": 1.1, "above_valence_edge_in_r2scan_ev": 1.78}, {"charges": "−1/−2", "above_valence_edge_in_hse06_ev": 2.53, "below_conduction_edge_in_hse06_ev": 1.17, "above_valence_edge_in_r2scan_ev": 1.74}, {"charges": "0/−2", "above_valence_edge_in_hse06_ev": 2.57, "below_conduction_edge_in_hse06_ev": 1.13, "above_valence_edge_in_r2scan_ev": 1.76}], "vertical_levels": [{"from_charge": "+1", "to_charge": "0", "above_valence_edge_in_hse06_ev": 2.57, "below_conduction_edge_in_hse06_ev": 1.13}, {"from_charge": "0", "to_charge": "+1", "above_valence_edge_in_hse06_ev": -0.29, "below_conduction_edge_in_hse06_ev": 3.99, "notes_on_hse06": ["Here it lies within the valence band."]}, {"from_charge": "0", "to_charge": "−1", "above_valence_edge_in_hse06_ev": 4.37, "below_conduction_edge_in_hse06_ev": -0.67, "notes_on_hse06": ["Here it lies within the conduction band."]}, {"from_charge": "−1", "to_charge": "0", "above_valence_edge_in_hse06_ev": 0.81, "below_conduction_edge_in_hse06_ev": 2.89}, {"from_charge": "−1", "to_charge": "−2", "above_valence_edge_in_hse06_ev": 4.07, "below_conduction_edge_in_hse06_ev": -0.38, "notes_on_hse06": ["Here it lies within the conduction band."]}, {"from_charge": "−2", "to_charge": "−1", "above_valence_edge_in_hse06_ev": 1.14, "below_conduction_edge_in_hse06_ev": 2.55}], "u_by_charge_in_hse06_ev": {"−1": -0.07}, "gained_by_the_glass_itself_in_r2scan_ev": 0.01, "states_in_hse06": [{"charge": "+1", "unpaired_electrons": 1, "carriers": "on or beside the defect", "lowest_of_the_charges_tried_at_fermi_levels": "below 0.91 eV", "formation_energy_in_r2scan_ev": 5.18, "correction_included_in_hse06_ev": 0.3, "bonds_of_the_added_Au": "O at 1.93, O at 1.98, O at 1.99, O at 2.00 Å", "atoms_with_most_spin": [{"atom": "O68", "spin": 0.55, "from_the_added_atom_angstrom": 2.0, "bonds": "Ga at 1.92, Au at 1.99, Ga at 2.30 Å"}, {"atom": "O72", "spin": 0.4, "from_the_added_atom_angstrom": 3.3, "bonds": "Ga at 1.80, Ga at 1.83 Å"}], "unpaired_electrons_tried_in_either_method": [1, 3], "starts": {"HSE06": 3, "r²SCAN": 21}, "largest_force_ev_per_angstrom": 0.009, "relaxed_positions_of_atoms_that_moved_over_0.15_angstrom": {"Ga2": [8.05, 7.23, 8.98], "Ga4": [2.74, -0.15, 2.75], "Ga6": [10.58, 2.12, 9.11], "Ga12": [5.58, 4.76, 6.34], "Ga14": [8.5, 4.07, 7.93], "Ga17": [6.88, 10.74, 4.62], "Ga19": [9.36, 6.59, 5.91], "Ga22": [5.59, 2.99, 8.84], "Ga24": [8.81, 2.4, 2.56], "Ga30": [9.49, 10.7, 5.57], "Ga32": [7.76, 1.08, 7.83], "Ga33": [1.12, 8.56, 1.12], "Ga35": [0.93, 4.61, 10.87], "O44": [3.98, 8.97, 9.53], "O45": [4.73, 4.06, 4.86], "O46": [1.82, 3.2, 0.88], "O49": [6.4, -0.22, 2.93], "O51": [9.21, 2.34, 7.88], "O52": [2.54, 5.35, 3.92], "O53": [-0.08, 1.65, 5.52], "O54": [6.27, 7.61, 8.51], "O62": [7.07, 3.64, 6.68], "O63": [8.69, 10.32, 3.92], "O65": [7.81, 10.97, 6.31], "O67": [0.09, 0.66, 9.56], "O68": [7.7, 2.01, 4.09], "O71": [10.2, 3.61, 10.16], "O74": [2.6, 9.71, 1.23], "O78": [8.2, 7.54, 6.94], "O80": [1.26, 7.19, -0.03], "O81": [2.06, 4.77, 6.58], "O82": [9.28, 4.78, 6.34], "O84": [0.74, 5.24, 1.82], "O88": [4.72, 4.38, 7.95], "O91": [10.31, 1.38, 2.45], "O96": [9.58, 3.74, 3.61], "O104": [9.73, 6.65, 4.16], "Au105": [8.36, 3.56, 5.16]}}, {"charge": "0", "unpaired_electrons": 0, "carriers": "on or beside the defect", "lowest_of_the_charges_tried_at_fermi_levels": "above 0.91 eV and below 2.57 eV", "formation_energy_in_r2scan_ev": 5.38, "bonds_of_the_added_Au": "O at 1.95, O at 1.98, O at 1.99, O at 2.01 Å", "unpaired_electrons_tried_in_either_method": [0, 2], "starts": {"HSE06": 1, "r²SCAN": 15}, "largest_force_ev_per_angstrom": 0.02, "relaxed_positions_of_atoms_that_moved_over_0.15_angstrom": {"Ga2": [8.05, 7.23, 8.96], "Ga6": [10.57, 2.1, 9.08], "Ga12": [5.58, 4.75, 6.3], "Ga14": [8.49, 4.06, 7.94], "Ga17": [6.93, 10.84, 4.62], "Ga19": [9.36, 6.57, 5.9], "Ga22": [5.6, 3.0, 8.81], "Ga24": [8.57, 2.34, 2.64], "Ga30": [9.49, 10.67, 5.56], "Ga32": [7.75, 1.03, 7.82], "Ga35": [0.92, 4.54, 10.87], "O44": [4.03, 9.01, 9.5], "O45": [4.73, 4.05, 4.81], "O51": [9.19, 2.32, 7.87], "O53": [-0.05, 1.6, 5.55], "O54": [6.28, 7.62, 8.48], "O62": [7.04, 3.6, 6.72], "O65": [7.83, 10.85, 6.37], "O67": [0.09, 0.65, 9.53], "O68": [7.85, 1.78, 4.26], "O69": [8.31, 2.54, 0.86], "O71": [10.19, 3.6, 10.11], "O72": [6.32, 2.84, 2.54], "O78": [8.22, 7.55, 6.93], "O81": [2.07, 4.78, 6.58], "O82": [9.23, 4.77, 6.35], "O84": [0.71, 5.21, 1.8], "O88": [4.72, 4.38, 7.92], "O91": [10.19, 1.38, 2.47], "O96": [9.51, 3.67, 3.61], "O104": [9.74, 6.59, 4.15], "Au105": [8.36, 3.45, 5.21]}}, {"charge": "−1", "unpaired_electrons": 1, "carriers": "on or beside the defect", "formation_energy_in_r2scan_ev": 7.16, "correction_included_in_hse06_ev": -0.05, "bonds_of_the_added_Au": "O at 2.01, O at 2.01, O at 2.24, O at 2.41 Å", "atoms_with_most_spin": [{"atom": "Au105", "spin": 0.54}, {"atom": "O96", "spin": 0.17, "from_the_added_atom_angstrom": 2.2, "bonds": "Ga at 1.91, Ga at 1.96, Ga at 2.03, Au at 2.24 Å"}, {"atom": "O62", "spin": 0.11, "from_the_added_atom_angstrom": 2.4, "bonds": "Ga at 1.84, Ga at 1.89, Ga at 2.06, Au at 2.41 Å"}], "unpaired_electrons_tried_in_either_method": [1], "starts": {"HSE06": 2, "r²SCAN": 13}, "largest_force_ev_per_angstrom": 0.018, "relaxed_positions_of_atoms_that_moved_over_0.15_angstrom": {"Ga2": [8.04, 7.22, 8.98], "Ga6": [10.52, 2.08, 9.09], "Ga17": [6.95, 10.77, 4.62], "Ga19": [9.35, 6.44, 5.95], "Ga24": [8.49, 2.29, 2.63], "Ga30": [9.54, 10.71, 5.48], "Ga31": [0.2, 2.32, 3.86], "Ga35": [0.93, 4.5, 10.85], "Ga37": [7.3, 1.38, 10.64], "O42": [0.59, 10.67, 3.34], "O44": [3.97, 8.98, 9.54], "O45": [4.73, 4.04, 4.82], "O49": [6.35, -0.25, 2.94], "O50": [1.92, 2.95, 3.76], "O51": [9.11, 2.31, 7.92], "O52": [2.59, 5.37, 3.88], "O53": [-0.07, 1.68, 5.49], "O54": [6.28, 7.68, 8.5], "O59": [1.31, 8.06, 2.93], "O62": [6.83, 3.86, 7.07], "O65": [7.88, 10.8, 6.38], "O67": [0.04, 0.63, 9.52], "O68": [7.91, 1.63, 4.26], "O69": [8.26, 2.52, 0.87], "O71": [10.18, 3.56, 10.15], "O72": [6.35, 2.78, 2.63], "O78": [8.17, 7.44, 6.93], "O82": [9.29, 4.68, 6.45], "O91": [10.15, 1.34, 2.43], "O96": [9.69, 3.56, 3.53], "O104": [9.76, 6.48, 4.2], "Au105": [8.4, 3.26, 5.34]}}, {"charge": "−2", "unpaired_electrons": 0, "carriers": "on or beside the defect", "lowest_of_the_charges_tried_at_fermi_levels": "above 2.57 eV", "formation_energy_in_r2scan_ev": 8.9, "correction_included_in_hse06_ev": 0.22, "bonds_of_the_added_Au": "O at 2.00, O at 2.03 Å", "unpaired_electrons_tried_in_either_method": [0, 2], "starts": {"HSE06": 1, "r²SCAN": 14}, "largest_force_ev_per_angstrom": 0.012, "relaxed_positions_of_atoms_that_moved_over_0.15_angstrom": {"Ga2": [8.06, 7.18, 8.98], "Ga6": [10.5, 2.04, 9.15], "Ga14": [8.5, 4.16, 7.96], "Ga17": [6.96, 10.76, 4.61], "Ga19": [9.34, 6.42, 5.9], "Ga24": [8.62, 2.31, 2.66], "Ga30": [9.55, 10.72, 5.47], "Ga31": [0.23, 2.38, 3.86], "Ga32": [7.75, 1.06, 7.79], "Ga35": [0.94, 4.49, 10.86], "O42": [0.61, 10.6, 3.32], "O44": [4.01, 9.0, 9.52], "O45": [4.74, 4.05, 4.91], "O46": [1.91, 3.19, 0.86], "O49": [6.31, -0.29, 2.95], "O51": [9.13, 2.37, 7.96], "O52": [2.57, 5.38, 3.93], "O53": [0.0, 1.65, 5.46], "O54": [6.29, 7.62, 8.5], "O59": [1.34, 8.03, 2.92], "O62": [6.73, 4.29, 7.51], "O65": [7.9, 10.84, 6.37], "O67": [0.05, 0.6, 9.55], "O68": [7.89, 1.59, 4.17], "O70": [10.37, 9.31, 0.97], "O71": [10.18, 3.49, 10.25], "O72": [6.27, 2.81, 2.6], "O73": [1.34, 9.52, 8.42], "O78": [8.18, 7.43, 6.91], "O84": [0.88, 5.34, 1.7], "O85": [3.36, 0.09, 7.57], "O91": [10.22, 1.28, 2.44], "O94": [5.92, 1.61, 7.76], "O96": [9.9, 3.56, 3.35], "O104": [9.81, 6.51, 4.16], "Au105": [8.26, 3.17, 5.33]}}]}